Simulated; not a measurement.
{"formula": "Pb2SeS", "space_group": "R-3m", "property": "refractive index and optical absorption", "method": {"name": "r²SCAN with spin–orbit coupling, by independent particles, with the shift that would give HSE06's gap without the coupling, and without excitons, local fields or phonons", "program": "dft"}, "notes": ["Optical spectrum by independent particles, in the DFT code with r²SCAN and spin–orbit coupling, on the structure that r²SCAN+rVV10 relaxed, without excitons, local fields or phonons. Each transition is smeared by 0.1 eV, which limits how well an onset is placed.", "The remaining notes are on the crystal's structure and ground state.", "The ground state's two gaps alone don't show whether spin–orbit coupling has inverted the bands.", "Without spin–orbit coupling, the gap in r²SCAN+rVV10 of a compound of Pb, Bi or Po can be far wider than the real one, as it is in PbTe and Bi₂Te₃.", "With spin–orbit coupling a gap in r²SCAN+rVV10 is usually too narrow, unless the bands are inverted, so it needn't be nearer the real one than the gap without."], "caution": "Some of these results are doubtful; see the notes after them.", "structure": {"cell": {"a": 4.272, "c": 20.928}, "sites": [["Pb", "6c", 0, 0, 0.2469], ["Se", "3a", 0, 0, 0], ["S", "3b", 0, 0, 0.5]], "relaxed_in": "r²SCAN+rVV10", "starting_structure": "a calculated one from the Materials Project"}, "values": {"refractive_index_at_589_nm": null, "onset_of_direct_absorption_at_1_per_μm_eV": null}, "ground_state": {"method": "r²SCAN+rVV10", "program": "dft", "energy_above_hull_meV_per_atom": 4, "magnetic_order": "none"}, "notes_on_the_results": {"notes": ["Since the unshifted direct gap with the coupling is so narrow, none of the figures in these notes is given as a value.", "Every transition is moved up by 0.15 eV, which without the coupling would make the least direct gap 0.76 eV, as in HSE06. The coupling narrows r²SCAN's least direct gap by 0.53 eV, to 0.09 eV, which the shift makes 0.23 eV. It narrows r²SCAN's band gap by 0.52 eV, and the same change turns the 0.76 eV in HSE06 into 0.23 eV.", "Averaged over polarisations, absorption reaches 1 per μm (10⁴ cm⁻¹) at 0.23 eV, which is at the band gap of 0.23 eV, and 10 per μm at 1.25 eV. At 589 nm (2.10 eV) it is 34 per μm.", "Up to 7 eV, the mean ε₂, smoothed by 0.1 eV, has a peak of 32 at 3.0 eV.", "With the ions held, the mean permittivity is 26.07 in the static limit, for a long-wave index of 5.11 and a birefringence of 0.030. At 589 nm the mean refractive index is 4.68 (4.69 across c and 4.66 along c), with a birefringence of 0.033. That photon's energy lies above the direct gap, so the index there is the real part of a complex one, and can change fast with the wavelength. The mean index rises by 0.3077 from 656 to 486 nm, for an Abbe number of 12.0, which doesn't count, since the crystal absorbs at or near those wavelengths.", "Sunlight (AM1.5G) offers 69.0 mA/cm² above the band gap of 0.23 eV, of which a film 500 nm thick on a mirror, with no reflection at its front, absorbs 68.1. With only the radiative loss of a perfect absorber with that gap, the film's efficiency would be 2.4%.", "Without the coupling, by the same functional and shift, absorption would reach 1 per μm at 0.99 eV, which is 0.23 eV above its band gap of 0.76 eV; at 589 nm the absorption would be 18 per μm and the index 4.92; the film's efficiency would be 21.5%.", "The shift exceeds the unshifted direct gap with the coupling, so the strength of the absorption near the edge is uncertain. With the coupling the unshifted direct gap is under 0.15 eV. In this sum one k-point at so narrow a gap stands for its whole cell of the mesh, or is missed, so the absorption near the edge and the permittivity can be out several times over.", "The remaining notes are on the crystal's structure and ground state.", "Learned potentials relaxed some other structures of this formula and put them higher, and DFT didn't calculate them, so one may still be lower."], "on_the_method": {"known_error": "Our tests don't cover a spectrum that fails its checks."}}, "run_times": {"this_property": ["r²SCAN single point, 2 runs (4 atoms): 3 s (108 k-points) and 5 s (392 k-points) on 4 vCPUs.", "r²SCAN single point with band energies, 3 runs (4 atoms, 242 k-points): from 4 s (bands at 19 k-points) to 8 s (bands at 150 k-points) on 4 vCPUs (Intel Xeon), summing to 19 s.", "HSE06 single point with band energies (4 atoms, 196 k-points, bands at 2 k-points): 19 s on 16 vCPUs (AMD EPYC).", "r²SCAN+SOC single point with band energies (4 atoms, 196 k-points, with a search for the band edges over many further k-points): 17 s on 4 vCPUs (Intel Xeon 6975P-C).", "r²SCAN+SOC ground state and band symmetries (4 atoms, 6×6×6 k-mesh): 9 s on 16 vCPUs (AMD EPYC).", "r²SCAN+SOC single point with independent-particle optics (4 atoms, 392 k-points, 25,088-point k-mesh for the optics, 92 bands): 4.7 min on 16 vCPUs (Intel Xeon).", "r²SCAN single point with independent-particle optics (4 atoms, 392 k-points, 25,088-point k-mesh for the optics, 46 bands): 34 s on 16 vCPUs (AMD EPYC).", "r²SCAN single point with independent-particle optics (4 atoms, 256 k-points, 46 bands, k·p interpolation between the k-points): 23 s on 4 vCPUs (Intel Xeon).", "Together these used 97 vCPU-minutes."]}}